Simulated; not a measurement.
{"formula": "LiLa2CrO6", "space_group": "P-1", "property": "electric field gradients and quadrupole couplings", "method": {"name": "r²SCAN+U (U = 1 eV on Cr)", "program": "dft", "known_error": "In our tests on 74 crystals, none a known magnet or with a U, 83 quadrupole couplings lay typically 10% from the measured ones, but small ones can be far off, and in four salts with nearly degenerate d orbitals Fe's Mössbauer splittings were mostly 1.6 to 3 times too large."}, "notes": ["The gradients are for atoms at rest. Vzz is the tensor's principal value of largest size. A coupling is the size of eQVzz/h, for the isotope's tabulated quadrupole moment Q (Stone, IAEA, INDC(NDS)-0833, 2021). A site's number counts its element's sites in the structure's order.", "The gradients are those of the magnetic state, whose order, uneven filling of the orbitals or slight distortion can give a site a gradient or an asymmetry that the structure's symmetry forbids. Where it makes a site's atoms differ, the largest is given. An NQR line leaves out the hyperfine field of that order, which would split it.", "The remaining notes are on the crystal's structure and ground state.", "r²SCAN+U can choose the wrong magnetic order, or give one to a crystal that really has none."], "caution": "Some of these results are doubtful; see the notes after them.", "structure": {"cell": {"a": 5.785, "b": 5.797, "c": 8.545, "alpha": 101.21, "beta": 97.86, "gamma": 92.23}, "sites": [["Li", "2i", 0.167, 0.1644, 0.4992], ["La", "2i", 0.0354, 0.2964, 0.1504], ["La", "2i", 0.4733, 0.2062, 0.8507], ["Cr", "2i", 0.3207, 0.7071, 0.5585], ["O", "2i", 0.142, 0.9257, 0.6329], ["O", "2i", 0.2442, 0.477, 0.6421], ["O", "2i", 0.2481, 0.4944, 0.9959], ["O", "2i", 0.25, 0.9952, 0.0013], ["O", "2i", 0.2668, 0.6669, 0.3585], ["O", "2i", 0.4048, 0.1757, 0.3555]], "relaxed_in": "r²SCAN+U (U = 1 eV on Cr)", "starting_structure": "a guess, made by putting other elements into another crystal's structure, and relaxing or resizing it with learned potentials"}, "values": {"sites": {"Li": {"Vzz_1e21_V_per_m2": 0.147, "asymmetry": 0.82, "isotope": "7Li", "quadrupole_coupling_size_MHz": 0.142, "highest_NQR_line_MHz": 0.079}, "La1": {"Vzz_1e21_V_per_m2": 6.15, "asymmetry": 0.73, "Vzz_axis": "at 56° to its shortest bond (to O)", "isotope": "139La", "quadrupole_coupling_size_MHz": 30.6, "highest_NQR_line_MHz": 6.19}, "La2": {"Vzz_1e21_V_per_m2": 6.57, "asymmetry": 0.11, "Vzz_axis": "at 61° to its shortest bond (to O)", "isotope": "139La", "quadrupole_coupling_size_MHz": 32.7, "highest_NQR_line_MHz": 7.01}, "Cr": {"Vzz_1e21_V_per_m2": 8.82, "asymmetry": 0.35, "isotope": "53Cr", "quadrupole_coupling_size_MHz": 32.0, "highest_NQR_line_MHz": 16.3}, "O1": {"Vzz_1e21_V_per_m2": 5.28, "asymmetry": 0.51, "isotope": "17O", "quadrupole_coupling_size_MHz": 3.27, "highest_NQR_line_MHz": 0.936}, "O2": {"Vzz_1e21_V_per_m2": -4.07, "asymmetry": 0.93, "isotope": "17O", "quadrupole_coupling_size_MHz": 2.52, "highest_NQR_line_MHz": 0.674}, "O3": {"Vzz_1e21_V_per_m2": -0.74, "asymmetry": 0.96, "isotope": "17O", "quadrupole_coupling_size_MHz": 0.46, "highest_NQR_line_MHz": 0.123}, "O4": {"Vzz_1e21_V_per_m2": -0.62, "asymmetry": 1.0, "isotope": "17O", "quadrupole_coupling_size_MHz": 0.384, "highest_NQR_line_MHz": 0.102}, "O5": {"Vzz_1e21_V_per_m2": -3.77, "asymmetry": 0.6, "isotope": "17O", "quadrupole_coupling_size_MHz": 2.33, "highest_NQR_line_MHz": 0.66}, "O6": {"Vzz_1e21_V_per_m2": 4.25, "asymmetry": 0.98, "isotope": "17O", "quadrupole_coupling_size_MHz": 2.63, "highest_NQR_line_MHz": 0.698}}}, "ground_state": {"method": "r²SCAN+U", "program": "dft", "energy_above_hull_meV_per_atom": 0, "magnetic_order": "ferromagnetic", "kind_of_order_is_decided_in_this_method": false}, "notes_on_the_results": {"notes": ["Where the asymmetry is near 1, Vzz's sign and axis say little.", "The remaining notes are on the crystal's structure and ground state.", "The magnetic order is undecided, since the lowest states are too close to rank with confidence.", "The gap depends on the order: in r²SCAN+U and on the same k-points, another state, with opposed spins and no net moment, has a gap that is 0.11 eV wider.", "The electrons with a U may settle in several states, and this is the lowest that a search found in this cell.", "In our tests on oxides of tetravalent or pentavalent Cr, so narrow a gap in r²SCAN with a U was typically a quarter of HSE06's. So it may be several times too narrow, though the only one that we could set against measurement was too wide."]}, "run_times": {"this_property": ["r²SCAN+U single point with electric field gradients (20 atoms, 192 k-points, spin-polarised): 78 s on 16 vCPUs (Intel Xeon)."]}}